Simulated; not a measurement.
{"property": "binding of a point defect to a dislocation", "host": "SiC", "host_structure": "zinc-blende", "dislocation": "90° Shockley partial", "burgers_vector": "1/6⟨112⟩, 1.78 Å long", "line": "⟨110⟩", "glide_plane": "{111}", "core": "C core", "form": "glide set, with the double-period reconstruction", "defect": "N in place of Si", "series": ["Substitutes for Si, and its vacancy, at the 90° Shockley partial (C core; double period) in 3C-SiC, by defect", "N in place of Si at the dislocations of 3C-SiC, by dislocation"], "definition": "The defect's energy in the perfect crystal less that at its best place found at the core, each over the same cell without it, so that a positive value means attraction. The defect is defined by the atoms added and removed, and may take any shape. The main value has the Fermi level at the middle of each method's own gap, and on each side the charge that HSE06 makes stable there, among those found. The cores' own bands keep their filling. The guest has left its site and is bonded to Si, as when it changes places with a neighbour, both at the core and in the perfect crystal. No start had the guest and that neighbour far apart, which may be lower still.", "cell": "A periodic cell of 576 atoms, 12.3 Å long along the line, has two straight dislocations of opposite sign, joined by a ribbon of intrinsic stacking fault. Each lies 15 Å from the nearest other, and the cell was strained to cancel its mean stress, except along the line. The two cores are chemically unlike. One dislocation takes the defect.", "method": "Plane-wave PAW DFT in our DFT code, at 0 K, with no vibrations or spin–orbit coupling. Every run has a cutoff of 330 eV (the middle of its fade, and below the program's default for many elements) and Gaussian smearing of 0.01 eV. r²SCAN relaxed the structures, at its own lattice. The values in HSE06 and a dielectric-dependent r²SCAN hybrid (15.3% exact exchange, which is 1/ε∞ in r²SCAN) are single points on those. Each supercell's energy follows our DFT code's search for lower electronic states, magnetic ones included. The reference is a perfect supercell of 576 atoms with the same length along the line. Forces are under 0.02 eV/Å, at the k-point (¼, ¼, ¼). Charged cells have Kumagai and Oba's correction, with r²SCAN's static permittivity (a mean of 9.8), and the two cells are aligned by the potential at the atoms farthest from the cores. A charge counts only where our own test finds its carriers bound to the defect, and not spread through the cell or along a core. A carrier that only a hybrid's own relaxation would trap is missed.", "search": "At the core the learned potential PET-MAD made 65 relaxations, from unlike sites and from random leaps. At each charge of the main search another learned potential relaxed 45 starts. DFT relaxed 27 structures: the lowest of those and some sites picked for their strain or bonding, and at other charges its own lowest and some with a bond opened, and some in which the guest had changed places with a neighbour, on selected bonds only. The perfect crystal was searched likewise, with 11 in DFT, some from such a change of places.", "known_errors": "This kind of calculation missed its small check against measurements. In Si, r²SCAN binds neutral O 44% and neutral B 90% more strongly than measured, and neutral Au 53% more weakly, though measurements average over sites. A weaker check of sites, mostly against images of nitride alloys, passed with 9 of 10: in eight cases in GaN, AlN and diamond (four from one experiment) r²SCAN puts the solute on the observed side of the core, as its size alone would, and in GaN it picks the dislocation that gathers more Al, but not the one that gathers more Mg. Binding energies in other hosts, and the charge levels, are unchecked. In 15 repeats, a cell with 1.8 times the atoms changed r²SCAN's binding by 0.025 eV (3%) on average, and by up to 0.08 eV (20%) for a charged dopant in GaAs. In 5, a longer line changed it by 0.016 eV (1%) on average. In 29 random cases, two searches from different seeds, one twice as wide and neither with exchanges of atoms, gave main values within 0.05 eV in 25. For a vacancy and an interstitial in SiC they differed by 0.6 and 0.7 eV (19 and 66%). In 6 cases the energy at some charge differed by over 0.1 eV, so the other charges and the levels are less sure. On 67 bindings in 14 semiconductors, r²SCAN in VASP differed by 0.024 eV (2%) on average, and at most by 0.18 eV (43%), for Cu in InP. That leaves out five in which VASP ended in another spin state, and those in which it gave no value. In 58 tests of r²SCAN, PBEsol and RPBE on small cells, these settings gave forces within 0.5% of those at 600 eV with the default cores.", "charge": {"at_the_core": 1, "in_the_perfect_crystal": 1}, "binding_energy_eV": {"r²SCAN": 2.04, "HSE06": 2.08, "dielectric-dependent r²SCAN hybrid": 2.14}, "agreement": "All find attraction. They span 0.10 eV, or 5% of their mean size.", "by_charge": {"+1": {"r²SCAN at the core": "3 Si at 1.72–1.73 Å, 0.0 μB", "r²SCAN in the perfect crystal": "3 Si at 1.78–1.79 Å, 0.0 μB", "binding_eV": {"r²SCAN": 2.04, "HSE06": 2.08}}, "0": {"r²SCAN at the core": "3 Si at 1.71–1.73 Å, 1.0 μB", "r²SCAN in the perfect crystal": "3 Si at 1.77 Å, 1.0 μB", "binding_eV": {"r²SCAN": 2.08, "HSE06": 2.09}}, "−1": {"r²SCAN at the core": "3 Si at 1.71–1.72 Å, 0.0 μB, but not stable while the clean core is neutral, so the core itself may hold these carriers", "r²SCAN in the perfect crystal": "3 C at 1.56–1.57 Å, 0.0 μB, and metastable, as freeing carriers to a band gains 3.81 eV"}, "−2": {"r²SCAN at the core": "1 C + 2 Si at 1.43–1.80 Å, 1.0 μB, but not stable while the clean core is neutral, so the core itself may hold these carriers", "r²SCAN in the perfect crystal": "not calculated"}, "−3": {"r²SCAN at the core": "leaves electrons in a band", "r²SCAN in the perfect crystal": "not calculated"}}, "charge_levels": {"about": "Transitions between the charges that count, in eV above the perfect crystal's valence edge, so with no shallow, hydrogen-like ones. HSE06 has only the charges that r²SCAN makes stable, or nearly so, in or near its gap, at the core or in the crystal. The core's are given only within the window in which the clean core stays neutral, as judged by the clean array's bands and by opening a bond to trap two carriers.", "r²SCAN": {"crystal's_gap": 1.72, "in_the_perfect_crystal": {"+1/0": 1.31}, "window": [0.52, 1.72], "at_the_core": {"+1/0": 1.28}, "binding_eV_with_the_Fermi_level_at_the_window's_ends": [2.04, 2.08]}, "HSE06": {"crystal's_gap": 2.23, "in_the_perfect_crystal": {"+1/0": 1.73}, "window": [0.55, 2.23], "at_the_core": {"+1/0": 1.73}, "binding_eV_with_the_Fermi_level_at_the_window's_ends": [2.08, 2.09]}}, "by_place": {"about": "r²SCAN's binding at each unlike place that it relaxed, with the charge +1 there and in the perfect crystal. In the crystal the guest has changed places with a neighbour, so a place where it has kept its site is omitted, unless that is the best. Where the guest has left its site, x and y are its own, and the volume is that site's.", "columns": ["x from the core's middle (Å)", "y", "the clean site's volume (% over the crystal's)", "nearest atoms", "binding (eV)"], "rows": [[1.0, -2.8, -0.6, "3 Si at 1.72–1.73 Å", 2.04], [-1.5, -2.6, -4.2, "3 Si at 1.75–1.78 Å", 1.29], [0.1, 2.8, 5.1, "3 Si at 1.78–1.82 Å", 1.02], [0.1, 2.8, 4.4, "3 Si at 1.79–1.81 Å", 1.0], [-1.6, -2.7, -2.4, "3 Si at 1.73–1.74 Å", 0.76], [2.1, -0.2, 6.8, "1 C + 2 Si at 1.56–1.79 Å", 0.29], [-1.5, -2.6, -0.6, "1 C + 3 Si at 1.61–1.95 Å", 0.26], [-2.0, 0.0, -4.2, "1 C + 2 Si at 1.57–1.92 Å", -0.2], [0.1, 0.0, 5.1, "1 C + 2 Si at 1.38–1.88 Å", -0.23]]}, "structures_in_r²SCAN": {"about": "Of the main states. Atoms are given in Å from the guest, with z along the line, and at the core y normal to {111}. The crystal's nearest neighbours are 1.89 Å apart. A Löwdin charge depends on its basis, and suits only a comparison of the two places.", "clean_core": {"period_ang": 6.16, "in_6.16_ang_of_line": {"rings_of_3_4_5_or_7_atoms": {"5": 4, "7": 8}, "atoms_without_their_four_usual_neighbours": {"C bonded to 1 C and 3 Si": 4}}, "shortest_and_longest_bonds_ang": {"Si–C": [1.82, 2.01], "C–C": [1.68, 1.69]}, "least_and_greatest_bond_angle_deg": [92, 136]}, "at_the_core": {"ang_from_the_core's_middle": 2.9, "side": "the extra half-plane's (compressed)", "clean_site's_Voronoi_volume_percent_over_the_crystal's": -0.6, "clean_site's_neighbours": {"C": 4}, "electron's_potential_energy_at_the_clean_site_over_the_far_atoms'_eV": 0.03, "nearest_atoms": "3 Si at 1.72–1.73 Å", "ang_off_its_site": 2.23, "host_atoms_that_moved_over_0.3_bonds": 1, "Lowdin_charge_e": -0.98, "moment_added_to_the_cell_muB": 0.0, "charge_correction_eV": 0.09, "shape": "The guest has left its site and is bonded to Si, as when it changes places with a neighbour. The clean site is the one that it has left.", "atoms": ["N 0.00 0.00 0.00", "Si -0.07 -1.72 0.09", "Si -0.83 0.76 -1.31", "Si 1.56 0.76 0.04", "C -0.33 2.56 -0.85", "C -1.37 0.93 2.32", "C 0.79 -2.33 -1.45", "C 1.19 2.59 -0.14", "C 2.47 0.21 -1.49", "C 2.39 0.23 1.62", "C 0.77 -2.28 1.65", "C -1.83 -2.28 0.10", "C -0.11 0.15 -2.92", "C -2.61 0.23 -1.39", "C -2.50 0.22 1.73", "C -0.31 0.27 3.13", "Si 2.53 -1.66 -1.47"]}, "in_the_perfect_crystal": {"nearest_atoms": "3 Si at 1.78–1.79 Å", "ang_off_its_site": 2.13, "host_atoms_that_moved_over_0.3_bonds": 1, "Lowdin_charge_e": -0.94, "moment_added_to_the_cell_muB": 0.0, "charge_correction_eV": 0.09, "shape": "The guest has left its site and is bonded to Si, as when it changes places with a neighbour.", "atoms": ["N 0.00 0.00 0.00", "Si 1.73 0.43 0.00", "Si -0.86 0.43 -1.50", "Si -0.86 0.43 1.50", "C 0.00 -2.60 0.00", "C -0.89 2.30 -1.54", "C -0.89 2.30 1.54", "C 1.78 2.30 0.00", "C 2.62 -0.24 -1.52", "C 2.62 -0.24 1.52", "C -2.62 -0.24 -1.51", "C -2.62 -0.24 1.52", "C 0.00 -0.24 -3.04", "C 0.00 -0.24 3.04", "C -1.52 -2.75 0.00", "C 0.76 -2.75 -1.32", "C 0.76 -2.75 1.32"]}}, "run_times": ["r²SCAN relaxation of the host alone in the dipole's cell, with a search for lower electronic states, in our DFT code (576 atoms): 19 s on one H100.", "a search of a defect's sites and shapes, with the learned potential PET-MAD, 2 runs (576 atoms): 448 to 619 s each on 16 vCPUs (AMD EPYC, Intel Xeon).", "r²SCAN relaxation of the defect in the dipole's cell, with a search for lower electronic states, in our DFT code, 27 runs (576 atoms): 19 to 92 s each on one H100.", "relaxations with a learned potential, and not DFT, 9 runs (576 atoms): 5 to 14 s each on one shared H100.", "r²SCAN relaxation of the host after the guest has left, in the dipole's cell, with a search for lower electronic states, in our DFT code, 5 runs (576 atoms): 19 to 49 s each on one H100.", "HSE06 single point of the defect in the dipole's cell, with a search for lower electronic states, in our DFT code, 2 runs (576 atoms): 29 to 31 s each on one H100.", "HSE06 single point of the host alone in the dipole's cell, with a search for lower electronic states, in our DFT code (576 atoms): 29 s on one H100.", "r²SCAN relaxation of carriers that the clean core traps, in the dipole's cell, with a search for lower electronic states, in our DFT code, 2 runs (576 atoms): 24 to 63 s each on one H100.", "dielectric-dependent r²SCAN hybrid single point of the defect in the dipole's cell, with a search for lower electronic states, in our DFT code (576 atoms): 39 s on one H100.", "dielectric-dependent r²SCAN hybrid single point of the host alone in the dipole's cell, with a search for lower electronic states, in our DFT code (576 atoms): 43 s on one H100.", "r²SCAN relaxation of the host alone in the perfect supercell, with a search for lower electronic states, in our DFT code (576 atoms): 245 s on 16 vCPUs (AMD EPYC).", "r²SCAN relaxation of the defect in the perfect supercell, with a search for lower electronic states, in our DFT code, 11 runs (576 atoms): 19 to 56 s each on one H100.", "HSE06 single point of the defect in the perfect supercell, with a search for lower electronic states, in our DFT code, 2 runs (576 atoms): 33 to 43 s each on one H100.", "HSE06 single point of the host alone in the perfect supercell, with a search for lower electronic states, in our DFT code (576 atoms): 29 s on one H200.", "dielectric-dependent r²SCAN hybrid single point of the defect in the perfect supercell, with a search for lower electronic states, in our DFT code (576 atoms): 40 s on one H100.", "dielectric-dependent r²SCAN hybrid single point of the host alone in the perfect supercell, with a search for lower electronic states, in our DFT code (576 atoms): 36 s on one H200."]}